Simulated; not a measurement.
{"material": "amorphous SiO₂/largely crystalline HfO₂ with an oxide layer of 75% Nb and 25% Mo", "family": "dipole layers between amorphous silica and largely crystalline hafnia", "design": {"dopant": "Mo", "codopant": "Nb", "share": 75}, "added_cations_1e14_per_cm2": {"Mo": 1.81, "Nb": 5.44}, "method": "Learned potentials made this structure. NEP89 quenched the two films, and PET-MAD relaxed them, and then, with every mass set to 25 u, melted the middle of the stack at 5000 K, held it at 3200 K for 4.5 ps, cooled it to 1400 K in 9 ps and then to 100 K, and relaxed it. r²SCAN at 500 eV (PAW, Γ point, dipole correction) then relaxed it for up to 12 steps, towards 0.12 eV/Å. Atoms tagged 0 stayed where the potentials put them, and those tagged 2 moved as one body. The undoped stacks' and crystalline oxides' values were calculated beforehand in the DFT code, with the same PAW files. A threshold shift is the vacuum step of a blank, which is the same stack with a layer of HfO₂, less this stack's.", "check_against_measurements": "This method missed its check: for six elements, differences between mean shifts were 0.32 V off, where 0.25 was allowed and predicting no change gives 0.44. That supports a large change's direction, and not its size. The other quantities are unchecked. No measured shift was compared for Mo. No measured shift was compared for Nb.", "limits": "There is no silicon channel, gate metal or fixed charge, and the layer was put at the interface by hand. The potentials have no explicit long-range electrostatics. PET-MAD's energies favour large dipoles more than r²SCAN's do, so it probably exaggerates differences between layers. The slab's free faces can set its gap. The melt's height is fixed by an assumed volume for each oxide, which the added thickness mostly repeats.", "note": "This is one small glass. Its step scatters from glass to glass by 0.6 to 1.2 V, depending on the layer, so only the mean of many is a prediction. A state's shares are as the DFT code divides it among the atoms, and another division would give other shares.", "zero_of_the_shifts": "The blank only adds HfO₂ to HfO₂, which should shift nothing, yet its vacuum step lies 0.26 ± 0.05 V from that of the stack with no layer, for an unknown cause. So the zero of these shifts is unsure by about that much, and those from the blank were mostly more negative than the measured ones. This layer's mean shift is negative from the blank and positive from the stack with no layer, so the calculation doesn't show which way it moves a threshold.", "threshold_shift_of_all_cells_V": {"mean": -0.178, "standard_error": 0.065, "cells": 124, "mean_from_the_stack_with_no_layer": 0.084}, "r2SCAN": {"vacuum_step_hafnia_less_silica_eV": -1.617, "slab_gap_eV": 2.59, "highest_filled_state_shares": {"Si": 0.03, "O": 0.95, "Hf": 0.0, "Nb": 0.0, "Mo": 0.01}, "lowest_empty_state_shares": {"Si": 0.0, "O": 0.35, "Hf": 0.02, "Nb": 0.39, "Mo": 0.24}, "threshold_shift_V": 0.077, "largest_force_left_eV_per_angstrom": 1.027, "dopants": {"Mo": {"effective_coordination_number": 4.26, "oxygen_bond_angstrom": 1.81, "share_of_its_oxygens_on_Si": 0.22, "share_of_its_oxygens_on_Hf": 0.44}, "Nb": {"effective_coordination_number": 4.57, "oxygen_bond_angstrom": 1.909, "share_of_its_oxygens_on_Si": 0.09, "share_of_its_oxygens_on_Hf": 0.57}}, "Si_O_Si_bridges": 44, "oxygens_on_one_Si": 8, "O_O_bonds": 0}, "structure_from_the_learned_potentials": {"cell_angstrom": [10.5, 10.5, 31.0], "elements": "Si O Si O O O O Si Si Si O Si Si O O O O O Si O O O Si Si O O Si O O Si Si O Si O O O O O Si O O Si O O O O O Si Si O O O O Si Si O O O O O O Si Si O O O O Si O Si O O O Hf Hf O Hf Hf O Hf Hf O O O O O O O O O Hf Hf Hf O O O O O O O Hf Hf Hf Hf O O O O Hf O O O Hf O O Hf O O O O O Hf O O O O O Hf O O O O Hf O Hf Hf Hf Hf O O O O O Hf Nb O Mo O O O Mo O O Nb O O O O O O O Nb O O O Nb O O O Nb O Nb O", "tags": "11111001000011011001110101010110000100111000010100101100000111001011101122211121121121111122211112121112121211111212221211212212111211111211122111111111111111111111111111111", "positions_angstrom": [[6.222, 7.074, 9.679], [7.92, 9.387, 11.941], [1.733, 4.362, 10.822], [3.387, 1.356, 12.322], [7.199, 0.498, 9.991], [4.228, 0.771, 6.266], [3.615, 0.023, 8.62], [10.107, 6.301, 10.349], [8.544, 1.323, 6.381], [1.654, 8.799, 6.886], [7.317, 7.693, 6.363], [6.32, 3.353, 6.418], [7.739, 5.705, 11.759], [7.199, 3.058, 10.451], [10.498, 6.438, 8.807], [6.495, 6.43, 11.112], [8.86, 5.305, 10.687], [3.289, 8.769, 6.717], [4.272, 9.977, 7.235], [6.437, 8.632, 9.871], [8.275, 6.581, 13.022], [2.894, 8.704, 17.709], [1.027, 1.058, 6.097], [5.891, 2.996, 9.467], [3.034, 5.487, 8.282], [4.821, 2.016, 10.198], [7.544, 6.204, 7.005], [9.602, 7.757, 10.747], [8.376, 9.32, 8.246], [4.837, 1.313, 11.673], [7.256, 2.888, 12.084], [3.107, 3.1, 7.392], [0.102, 6.146, 7.227], [7.594, 2.522, 5.833], [7.888, 10.376, 5.966], [7.841, 3.355, 18.309], [9.104, 5.886, 6.698], [1.35, 9.315, 8.427], [1.84, 1.498, 11.821], [9.672, 10.346, 10.268], [0.823, 5.651, 11.184], [2.081, 4.222, 7.927], [1.308, 1.248, 7.702], [0.946, 4.78, 6.92], [2.177, 1.953, 5.319], [0.919, 0.93, 12.98], [8.712, 1.345, 8.026], [6.692, 9.779, 10.95], [7.343, 9.203, 6.966], [6.665, 4.953, 6.425], [5.932, 2.098, 12.584], [1.139, 9.95, 5.839], [5.331, 10.259, 11.644], [4.028, 5.467, 9.54], [8.544, 0.18, 9.15], [5.803, 9.532, 7.358], [6.145, 2.661, 7.896], [0.892, 7.412, 6.577], [7.179, 6.339, 8.584], [7.089, 4.45, 12.59], [1.392, 3.792, 9.327], [9.466, 3.449, 18.049], [2.012, 0.276, 8.814], [4.918, 3.121, 5.581], [3.247, 4.96, 10.864], [10.025, 1.533, 5.737], [1.776, 0.829, 10.314], [9.484, 9.198, 11.446], [5.281, 4.48, 9.381], [3.613, 2.255, 6.092], [4.634, 6.95, 9.462], [1.52, 4.998, 17.002], [1.988, 9.674, 23.832], [8.994, 8.002, 24.963], [0.254, 5.566, 23.354], [3.526, 0.701, 18.567], [8.992, 2.698, 22.591], [9.313, 2.508, 14.659], [9.003, 4.576, 23.86], [8.773, 7.003, 17.734], [5.457, 7.958, 21.217], [7.244, 6.757, 25.09], [3.778, 3.641, 22.296], [7.244, 1.13, 22.571], [5.492, 1.61, 24.537], [2.013, 1.376, 20.838], [7.2, 8.977, 21.576], [3.325, 4.336, 15.053], [1.924, 9.722, 15.333], [6.074, 4.778, 15.82], [3.735, 0.275, 24.37], [7.236, 0.274, 24.381], [5.491, 8.011, 24.956], [5.517, 1.628, 20.766], [5.059, 7.186, 19.355], [9.8, 8.898, 15.011], [9.74, 5.075, 18.434], [3.746, 9.197, 25.673], [8.81, 1.77, 20.77], [8.994, 1.606, 24.553], [0.084, 0.799, 20.276], [2.176, 0.182, 17.28], [3.868, 0.5, 20.478], [3.754, 5.569, 23.353], [2.224, 2.11, 16.441], [1.993, 1.61, 24.535], [6.847, 6.271, 21.42], [1.983, 7.103, 23.156], [7.604, 5.103, 20.047], [3.797, 1.108, 22.567], [5.547, 9.66, 19.757], [0.699, 0.158, 18.474], [2.086, 2.522, 22.67], [5.504, 4.583, 23.85], [4.255, 5.096, 17.602], [0.233, 0.272, 24.38], [5.485, 7.102, 23.15], [3.744, 6.755, 25.093], [7.702, 1.528, 15.536], [0.24, 9.192, 25.681], [2.735, 6.872, 15.663], [7.266, 0.397, 20.568], [7.234, 9.195, 25.681], [0.446, 6.286, 21.388], [2.003, 4.58, 23.851], [0.244, 6.751, 25.1], [7.152, 3.687, 22.221], [7.259, 5.567, 23.352], [0.468, 3.646, 22.115], [9.11, 4.397, 20.988], [2.122, 6.63, 19.279], [5.493, 9.675, 23.821], [3.847, 5.287, 19.647], [0.572, 9.02, 21.177], [0.482, 4.611, 20.147], [9.129, 8.228, 21.291], [5.498, 2.622, 22.727], [1.99, 8.006, 24.961], [5.652, 4.311, 19.634], [7.425, 0.739, 18.491], [0.137, 1.154, 22.527], [8.997, 7.099, 23.155], [8.988, 9.67, 23.835], [2.021, 7.713, 21.191], [6.611, 1.027, 16.921], [7.392, 8.485, 17.942], [1.803, 3.708, 15.797], [9.977, 3.049, 16.614], [0.075, 9.159, 12.603], [8.578, 2.326, 12.787], [0.436, 9.965, 14.339], [5.175, 7.356, 16.624], [0.176, 7.648, 17.328], [1.92, 7.167, 17.367], [10.465, 2.789, 19.182], [9.036, 9.886, 20.169], [3.769, 6.324, 21.417], [8.49, 4.352, 14.866], [8.116, 6.893, 15.833], [3.597, 9.019, 21.246], [7.184, 5.748, 18.082], [5.586, 8.573, 17.988], [10.332, 0.883, 15.261], [5.488, 6.424, 14.071], [8.746, 7.0, 19.804], [4.442, 5.995, 15.491], [5.434, 2.463, 17.186], [0.688, 3.6, 14.447], [5.435, 10.067, 16.719], [6.015, 4.203, 17.653], [2.383, 4.081, 20.004], [7.463, 5.8, 14.556], [1.523, 3.1, 11.77]]}, "structure_after_r2SCAN": {"cell_angstrom": [10.5, 10.5, 31.0], "elements": "Si O Si O O O O Si Si Si O Si Si O O O O O Si O O O Si Si O O Si O O Si Si O Si O O O O O Si O O Si O O O O O Si Si O O O O Si Si O O O O O O Si Si O O O O Si O Si O O O Hf Hf O Hf Hf O Hf Hf O O O O O O O O O Hf Hf Hf O O O O O O O Hf Hf Hf Hf O O O O Hf O O O Hf O O Hf O O O O O Hf O O O O O Hf O O O O Hf O Hf Hf Hf Hf O O O O O Hf Nb O Mo O O O Mo O O Nb O O O O O O O Nb O O O Nb O O O Nb O Nb O", "tags": "11111001000011011001110101010110000100111000010100101100000111001011101122211121121121111122211112121112121211111212221211212212111211111211122111111111111111111111111111111", "positions_angstrom": [[6.225, 7.075, 9.69], [7.824, 9.346, 11.888], [1.724, 4.334, 10.819], [3.426, 1.47, 12.296], [7.18, 0.505, 9.961], [4.228, 0.771, 6.266], [3.615, 0.023, 8.62], [10.136, 6.333, 10.365], [8.544, 1.323, 6.381], [1.654, 8.799, 6.886], [7.317, 7.693, 6.363], [6.32, 3.353, 6.418], [7.762, 5.769, 11.861], [7.238, 3.071, 10.454], [10.498, 6.438, 8.807], [6.575, 6.549, 11.165], [8.899, 5.357, 10.808], [3.289, 8.769, 6.717], [4.272, 9.977, 7.235], [6.364, 8.657, 9.786], [8.212, 6.565, 13.214], [2.518, 8.905, 17.718], [1.027, 1.058, 6.097], [5.93, 3.008, 9.463], [3.034, 5.487, 8.282], [4.852, 2.031, 10.169], [7.544, 6.204, 7.005], [9.675, 7.79, 10.799], [8.376, 9.32, 8.246], [4.858, 1.347, 11.645], [7.257, 2.93, 12.088], [3.107, 3.1, 7.392], [0.102, 6.146, 7.227], [7.594, 2.522, 5.833], [7.888, 10.376, 5.966], [7.564, 3.16, 18.101], [9.104, 5.886, 6.698], [1.35, 9.315, 8.427], [1.882, 1.508, 11.814], [9.649, 10.366, 10.301], [0.871, 5.667, 11.163], [2.081, 4.222, 7.927], [1.308, 1.248, 7.702], [0.946, 4.78, 6.92], [2.177, 1.953, 5.319], [1.091, 0.835, 13.013], [8.712, 1.345, 8.026], [6.628, 9.779, 10.885], [7.343, 9.203, 6.966], [6.665, 4.953, 6.425], [5.945, 2.121, 12.563], [1.139, 9.95, 5.839], [5.291, 10.281, 11.611], [4.032, 5.436, 9.546], [8.544, 0.18, 9.15], [5.803, 9.532, 7.358], [6.145, 2.661, 7.896], [0.892, 7.412, 6.577], [7.179, 6.339, 8.584], [7.047, 4.486, 12.593], [1.391, 3.78, 9.321], [9.202, 3.34, 18.11], [2.012, 0.276, 8.814], [4.918, 3.121, 5.581], [3.261, 4.873, 10.856], [10.025, 1.533, 5.737], [1.785, 0.816, 10.325], [9.413, 9.227, 11.484], [5.324, 4.499, 9.393], [3.613, 2.255, 6.092], [4.63, 6.918, 9.532], [1.083, 5.272, 16.928], [1.677, 9.573, 24.08], [8.683, 7.901, 25.21], [-0.056, 5.465, 23.602], [3.369, 0.768, 18.841], [8.657, 2.576, 22.886], [9.111, 2.41, 14.785], [8.692, 4.475, 24.107], [8.574, 6.883, 17.938], [5.154, 7.897, 21.47], [6.933, 6.656, 25.338], [3.446, 3.548, 22.544], [6.955, 1.028, 22.839], [5.181, 1.509, 24.784], [1.709, 1.345, 21.063], [6.923, 8.876, 21.829], [3.031, 4.482, 15.195], [2.059, 10.565, 15.462], [5.85, 4.798, 15.971], [3.424, 0.174, 24.617], [6.925, 0.173, 24.628], [5.18, 7.91, 25.203], [5.23, 1.552, 21.069], [4.918, 7.145, 19.594], [10.956, 8.464, 15.226], [9.46, 4.934, 18.586], [3.435, 9.096, 25.92], [8.526, 1.705, 21.052], [8.683, 1.505, 24.8], [-0.211, 0.742, 20.465], [1.998, 0.44, 17.518], [3.587, 0.444, 20.734], [3.444, 5.468, 23.6], [2.043, 2.477, 16.943], [1.682, 1.509, 24.782], [6.544, 6.207, 21.698], [1.672, 7.002, 23.403], [7.238, 5.122, 20.269], [3.462, 1.022, 22.825], [5.289, 9.618, 20.024], [0.471, 0.202, 18.677], [1.758, 2.413, 22.929], [5.194, 4.482, 24.097], [3.97, 5.126, 17.719], [-0.078, 0.171, 24.627], [5.174, 7.002, 23.398], [3.433, 6.654, 25.341], [7.528, 1.506, 15.769], [-0.071, 9.091, 25.928], [2.618, 7.031, 15.821], [6.996, 0.313, 20.839], [6.923, 9.094, 25.928], [0.185, 6.149, 21.574], [1.692, 4.479, 24.098], [-0.066, 6.65, 25.347], [6.845, 3.568, 22.558], [6.948, 5.466, 23.6], [0.128, 3.541, 22.325], [8.7, 4.338, 21.199], [2.046, 6.824, 19.359], [5.182, 9.574, 24.068], [3.557, 5.333, 19.759], [0.285, 8.888, 21.454], [0.089, 4.432, 20.39], [8.844, 8.12, 21.531], [5.168, 2.538, 22.997], [1.679, 7.905, 25.208], [5.352, 4.278, 19.771], [7.251, 0.682, 18.815], [-0.141, 1.058, 22.794], [8.686, 6.998, 23.402], [8.677, 9.569, 24.082], [1.736, 7.604, 21.404], [6.499, 1.162, 17.238], [7.253, 8.405, 18.204], [1.517, 3.845, 15.941], [9.863, 2.949, 16.723], [-0.197, 9.244, 12.802], [8.542, 2.358, 12.862], [0.61, 10.003, 14.422], [4.987, 7.395, 16.878], [-0.136, 7.744, 17.747], [1.629, 7.338, 17.488], [10.067, 2.664, 19.341], [8.782, 9.806, 20.461], [3.488, 6.235, 21.628], [8.197, 4.219, 15.005], [8.002, 6.814, 16.003], [3.293, 8.941, 21.474], [6.96, 5.624, 18.266], [5.467, 8.611, 18.219], [9.797, 0.49, 15.089], [5.362, 6.474, 14.262], [8.459, 6.898, 20.03], [4.234, 6.095, 15.663], [5.132, 2.454, 17.377], [0.492, 3.435, 14.551], [5.387, 10.123, 17.036], [5.708, 4.202, 17.767], [2.034, 4.191, 20.095], [7.299, 5.762, 14.691], [1.451, 3.083, 11.777]]}, "run_times": ["melt and quench of 2 cells with the learned potential PET-MAD, 64 runs (173 atoms): 2,499 to 8,274 s each on 4 vCPUs (AMD EPYC, Intel Xeon).", "r²SCAN relaxation, 127 runs (173 atoms): 129 to 1,338 s each on 16 vCPUs (AMD EPYC, Intel Xeon).", "HSE06 single point, 4 runs (173 atoms): 445 to 1,099 s each on 16 vCPUs (AMD EPYC, Intel Xeon)."]}